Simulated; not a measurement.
{"material": "amorphous SiO₂/largely crystalline HfO₂ with an oxide layer of 75% Mo and 25% Ge", "family": "dipole layers between amorphous silica and largely crystalline hafnia", "design": {"dopant": "Ge", "codopant": "Mo", "share": 75}, "added_cations_1e14_per_cm2": {"Ge": 1.81, "Mo": 5.44}, "method": "Learned potentials made this structure. NEP89 quenched the two films, and PET-MAD relaxed them, and then, with every mass set to 25 u, melted the middle of the stack at 5000 K, held it at 3200 K for 4.5 ps, cooled it to 1400 K in 9 ps and then to 100 K, and relaxed it. r²SCAN at 500 eV (PAW, Γ point, dipole correction) then relaxed it for up to 12 steps, towards 0.12 eV/Å. Atoms tagged 0 stayed where the potentials put them, and those tagged 2 moved as one body. The undoped stacks' and crystalline oxides' values were calculated beforehand in the DFT code, with the same PAW files. A threshold shift is the vacuum step of a blank, which is the same stack with a layer of HfO₂, less this stack's.", "check_against_measurements": "This method missed its check: for six elements, differences between mean shifts were 0.32 V off, where 0.25 was allowed and predicting no change gives 0.44. That supports a large change's direction, and not its size. The other quantities are unchecked. No measured shift was compared for Ge. No measured shift was compared for Mo.", "limits": "There is no silicon channel, gate metal or fixed charge, and the layer was put at the interface by hand. The potentials have no explicit long-range electrostatics. PET-MAD's energies favour large dipoles more than r²SCAN's do, so it probably exaggerates differences between layers. The slab's free faces can set its gap. The melt's height is fixed by an assumed volume for each oxide, which the added thickness mostly repeats.", "note": "This is one small glass. Its step scatters from glass to glass by 0.6 to 1.2 V, depending on the layer, so only the mean of many is a prediction. A state's shares are as the DFT code divides it among the atoms, and another division would give other shares.", "zero_of_the_shifts": "The blank only adds HfO₂ to HfO₂, which should shift nothing, yet its vacuum step lies 0.26 ± 0.05 V from that of the stack with no layer, for an unknown cause. So the zero of these shifts is unsure by about that much, and those from the blank were mostly more negative than the measured ones. This layer's mean shift is negative from the blank and positive from the stack with no layer, so the calculation doesn't show which way it moves a threshold.", "threshold_shift_of_all_cells_V": {"mean": -0.179, "standard_error": 0.084, "cells": 123, "mean_from_the_stack_with_no_layer": 0.086}, "left_out_of_the_mean_because": "the gap was under 0.2 eV", "r2SCAN": {"vacuum_step_hafnia_less_silica_eV": -3.436, "slab_gap_eV": 0.048, "highest_filled_state_shares": {"O": 0.95, "Si": 0.05, "Hf": 0.0, "Mo": 0.0, "Ge": 0.0}, "lowest_empty_state_shares": {"O": 0.34, "Si": 0.0, "Hf": 0.04, "Mo": 0.62, "Ge": 0.0}, "threshold_shift_V": 2.067, "largest_force_left_eV_per_angstrom": 0.305, "dopants": {"Ge": {"effective_coordination_number": 4.08, "oxygen_bond_angstrom": 1.77, "share_of_its_oxygens_on_Si": 0.33, "share_of_its_oxygens_on_Hf": 0.44}, "Mo": {"effective_coordination_number": 4.2, "oxygen_bond_angstrom": 1.811, "share_of_its_oxygens_on_Si": 0.04, "share_of_its_oxygens_on_Hf": 0.52}}, "Si_O_Si_bridges": 46, "oxygens_on_one_Si": 5, "O_O_bonds": 0}, "structure_from_the_learned_potentials": {"cell_angstrom": [10.5, 10.5, 31.0], "elements": "O O Si O O O O Si Si O O Si O O O Si O O Si Si Si O O Si O O O Si O O Si Si O O O O O Si Si O O O Si Si O O Si O O Si O O O O O O O O O Si O Si Si O O O O Si Si O O Si Hf O O O Hf Hf O O O Hf O Hf O Hf Hf O O Hf Hf O O O O Hf O O O O Hf Hf O Hf Hf O O O O O O O O O Hf Hf Hf Hf O O O O O Hf O O Hf O O O O Hf O O O Hf Hf O O O Hf O O O O O O O O Mo Mo O O Mo Ge O Ge O O O O O O Mo Mo O Mo O O O O O O O", "tags": "100010111010110001101101111100110011101101010001000101011110010100001000112212121111212222222122211212122112112211121222122111111112122211221221111111111111111111111111111111", "positions_angstrom": [[10.049, 2.555, 11.196], [0.514, 7.755, 8.298], [7.578, 5.099, 6.336], [5.448, 2.96, 7.691], [0.026, 10.49, 11.533], [6.96, 9.418, 6.119], [9.361, 7.435, 12.481], [8.908, 3.492, 11.763], [2.512, 0.625, 9.681], [1.35, 4.02, 5.752], [1.026, 1.79, 13.464], [0.034, 3.964, 6.736], [1.114, 1.374, 9.738], [4.356, 9.395, 12.878], [3.249, 5.728, 5.982], [6.077, 6.374, 8.59], [7.47, 6.648, 5.763], [9.959, 6.199, 10.158], [9.997, 1.096, 10.418], [3.808, 7.034, 6.746], [6.657, 3.07, 11.541], [7.79, 3.823, 10.6], [5.039, 7.69, 5.918], [7.918, 10.414, 14.306], [1.177, 6.212, 12.174], [8.243, 0.723, 10.809], [5.975, 1.883, 10.702], [4.922, 5.098, 10.92], [6.71, 7.757, 8.023], [0.316, 5.029, 7.928], [6.811, 0.57, 10.094], [2.878, 9.553, 12.219], [4.504, 6.445, 8.12], [2.979, 3.756, 7.823], [7.758, 2.792, 12.755], [2.979, 0.285, 11.203], [9.515, 4.822, 12.424], [4.164, 3.02, 8.648], [10.114, 6.168, 11.781], [7.987, 8.793, 14.67], [4.05, 3.232, 5.5], [2.01, 6.177, 9.685], [5.555, 2.891, 6.084], [0.363, 0.284, 13.057], [9.461, 0.794, 8.93], [3.743, 1.508, 9.056], [9.966, 0.881, 7.401], [5.946, 9.82, 10.715], [0.534, 10.145, 7.088], [2.902, 4.169, 6.232], [2.411, 9.718, 8.828], [5.981, 6.093, 10.173], [6.595, 4.036, 5.572], [5.624, 4.207, 12.087], [0.008, 2.388, 7.124], [6.498, 7.942, 12.429], [4.605, 2.62, 17.21], [3.754, 5.932, 11.619], [2.546, 8.233, 11.357], [0.559, 6.25, 8.939], [9.084, 4.483, 6.171], [5.866, 9.44, 12.275], [1.488, 8.949, 7.742], [4.379, 4.003, 9.893], [8.576, 0.774, 6.591], [6.12, 1.372, 5.909], [6.996, 5.216, 7.872], [7.029, 0.372, 6.845], [2.387, 6.649, 11.196], [2.605, 8.134, 6.856], [6.599, 0.377, 8.47], [6.583, 7.89, 6.399], [1.825, 8.905, 20.066], [8.145, 8.886, 21.76], [6.52, 5.456, 25.492], [1.601, 0.208, 23.686], [7.041, 1.948, 20.114], [2.712, 8.955, 23.968], [2.591, 4.927, 18.1], [9.378, 3.707, 23.488], [9.673, 10.05, 17.218], [6.408, 2.398, 16.345], [6.05, 3.752, 20.031], [9.86, 3.728, 21.416], [4.077, 1.958, 25.457], [4.481, 3.662, 21.385], [0.125, 0.205, 25.074], [4.131, 0.209, 23.492], [9.326, 1.958, 25.448], [2.715, 1.958, 23.977], [7.962, 5.456, 23.965], [9.325, 5.461, 25.444], [6.521, 8.951, 25.493], [7.231, 2.158, 18.118], [1.269, 1.956, 25.5], [5.376, 0.203, 25.077], [4.128, 3.705, 23.493], [5.504, 5.491, 21.712], [7.289, 0.862, 15.453], [6.847, 3.704, 23.686], [4.361, 7.182, 21.372], [5.375, 7.203, 25.071], [0.325, 1.89, 21.675], [5.376, 3.704, 25.078], [7.964, 1.955, 23.97], [8.312, 5.458, 21.795], [7.478, 5.423, 18.288], [1.598, 3.706, 23.687], [3.014, 5.394, 21.593], [3.034, 8.898, 21.85], [9.375, 7.205, 23.481], [6.848, 0.205, 23.683], [5.607, 4.045, 15.209], [0.3, 5.544, 21.556], [1.845, 1.918, 20.217], [0.123, 3.706, 25.076], [6.989, 5.49, 20.315], [2.712, 5.458, 23.971], [1.267, 5.459, 25.494], [9.379, 0.21, 23.486], [0.878, 3.712, 20.03], [4.126, 7.204, 23.487], [6.52, 1.952, 25.497], [4.376, 0.208, 21.425], [5.555, 1.875, 21.569], [3.052, 1.962, 21.901], [9.666, 0.257, 21.393], [8.282, 1.952, 21.794], [1.651, 9.351, 18.014], [8.617, 3.566, 19.787], [0.276, 9.015, 21.49], [0.123, 7.206, 25.068], [8.247, 0.072, 19.961], [1.594, 7.206, 23.676], [4.078, 8.954, 25.443], [7.962, 8.955, 23.963], [9.734, 7.22, 21.292], [6.195, 6.836, 16.513], [6.846, 7.205, 23.675], [1.27, 8.953, 25.493], [1.792, 5.568, 19.861], [9.327, 8.957, 25.438], [4.076, 5.459, 25.448], [2.309, 3.284, 15.826], [7.458, 6.051, 14.107], [8.353, 7.348, 19.745], [5.931, 7.263, 19.947], [8.022, 3.706, 16.257], [6.814, 10.463, 13.112], [8.992, 3.549, 17.788], [7.609, 7.169, 17.737], [1.69, 9.827, 13.348], [5.593, 8.971, 21.598], [6.943, 9.086, 20.209], [3.116, 3.28, 17.822], [3.01, 0.145, 20.009], [7.903, 7.616, 13.378], [10.1, 4.832, 17.786], [9.495, 0.228, 13.944], [3.112, 7.322, 19.808], [4.574, 6.448, 14.275], [3.468, 3.18, 19.72], [3.818, 1.408, 14.459], [5.9, 5.765, 15.014], [2.228, 1.82, 14.875], [1.429, 0.58, 15.936], [0.63, 0.261, 17.64], [0.436, 0.375, 19.635], [0.598, 7.221, 19.716], [1.973, 1.918, 18.134], [7.059, 8.885, 18.312], [9.963, 2.109, 17.575], [5.85, 0.087, 19.837], [8.983, 7.294, 16.829]]}, "structure_after_r2SCAN": {"cell_angstrom": [10.5, 10.5, 31.0], "elements": "O O Si O O O O Si Si O O Si O O O Si O O Si Si Si O O Si O O O Si O O Si Si O O O O O Si Si O O O Si Si O O Si O O Si O O O O O O O O O Si O Si Si O O O O Si Si O O Si Hf O O O Hf Hf O O O Hf O Hf O Hf Hf O O Hf Hf O O O O Hf O O O O Hf Hf O Hf Hf O O O O O O O O O Hf Hf Hf Hf O O O O O Hf O O Hf O O O O Hf O O O Hf Hf O O O Hf O O O O O O O O Mo Mo O O Mo Ge O Ge O O O O O O Mo Mo O Mo O O O O O O O", "tags": "100010111010110001101101111100110011101101010001000101011110010100001000112212121111212222222122211212122112112211121222122111111112122211221221111111111111111111111111111111", "positions_angstrom": [[10.095, 2.375, 11.322], [0.514, 7.755, 8.298], [7.578, 5.099, 6.336], [5.448, 2.96, 7.691], [0.102, 10.361, 11.592], [6.96, 9.418, 6.119], [9.35, 7.249, 12.496], [8.954, 3.35, 11.797], [2.551, 0.594, 9.694], [1.35, 4.02, 5.752], [1.028, 1.403, 13.875], [0.034, 3.964, 6.736], [1.124, 1.284, 9.802], [4.468, 9.203, 12.817], [3.249, 5.728, 5.982], [6.077, 6.374, 8.59], [7.47, 6.648, 5.763], [9.977, 6.15, 10.165], [10.019, 0.964, 10.456], [3.808, 7.034, 6.746], [6.7, 2.957, 11.552], [7.859, 3.668, 10.61], [5.039, 7.69, 5.918], [8.07, 9.854, 14.398], [1.224, 6.147, 12.166], [8.313, 0.549, 10.834], [6.035, 1.723, 10.774], [4.976, 5.042, 10.935], [6.71, 7.757, 8.023], [0.316, 5.029, 7.928], [6.876, 0.443, 10.101], [3.006, 9.432, 12.158], [4.504, 6.445, 8.12], [2.979, 3.756, 7.823], [7.784, 2.694, 12.787], [3.059, 0.214, 11.208], [9.603, 4.681, 12.415], [4.164, 3.02, 8.648], [10.167, 6.042, 11.769], [8.04, 8.252, 14.769], [4.05, 3.232, 5.5], [2.019, 6.13, 9.667], [5.555, 2.891, 6.084], [0.432, -0.004, 13.131], [9.461, 0.794, 8.93], [3.743, 1.508, 9.056], [9.966, 0.881, 7.401], [6.104, 9.631, 10.739], [0.534, 10.145, 7.088], [2.902, 4.169, 6.232], [2.411, 9.718, 8.828], [6.004, 6.051, 10.174], [6.595, 4.036, 5.572], [5.691, 4.127, 12.083], [0.008, 2.388, 7.124], [6.485, 7.609, 12.468], [5.086, 1.737, 17.454], [3.79, 5.858, 11.641], [2.593, 8.155, 11.288], [0.559, 6.25, 8.939], [9.084, 4.483, 6.171], [5.996, 9.163, 12.271], [1.488, 8.949, 7.742], [4.411, 3.946, 9.924], [8.576, 0.774, 6.591], [6.12, 1.372, 5.909], [6.996, 5.216, 7.872], [7.029, 0.372, 6.845], [2.431, 6.565, 11.169], [2.605, 8.134, 6.856], [6.599, 0.377, 8.47], [6.583, 7.89, 6.399], [2.362, 7.768, 20.404], [8.735, 7.727, 22.149], [7.108, 4.275, 25.869], [2.189, -0.973, 24.063], [7.604, 0.776, 20.469], [3.3, 7.774, 24.344], [3.097, 3.824, 18.505], [9.966, 2.526, 23.864], [10.257, 8.97, 17.545], [6.93, 1.678, 16.72], [6.6, 2.6, 20.414], [10.429, 2.55, 21.8], [4.666, 0.777, 25.833], [5.027, 2.5, 21.729], [0.714, -0.976, 25.45], [4.719, -0.972, 23.869], [9.914, 0.777, 25.824], [3.303, 0.777, 24.353], [8.55, 4.275, 24.341], [9.913, 4.28, 25.82], [7.11, 7.77, 25.869], [7.78, 1.192, 18.472], [1.857, 0.775, 25.877], [5.965, -0.978, 25.454], [4.716, 2.524, 23.869], [6.06, 4.338, 22.078], [7.519, 0.201, 15.652], [7.435, 2.523, 24.062], [4.887, 6.009, 21.734], [5.963, 6.022, 25.447], [0.905, 0.714, 22.069], [5.964, 2.523, 25.454], [8.552, 0.774, 24.346], [8.872, 4.299, 22.177], [7.936, 4.346, 18.636], [2.186, 2.525, 24.063], [3.568, 4.224, 21.967], [3.602, 7.729, 22.217], [9.964, 6.024, 23.858], [7.436, -0.976, 24.059], [6.265, 3.31, 15.515], [0.851, 4.392, 21.922], [2.414, 0.741, 20.584], [0.711, 2.525, 25.452], [7.542, 4.338, 20.694], [3.3, 4.277, 24.347], [1.856, 4.278, 25.871], [9.968, -0.971, 23.862], [1.452, 2.532, 20.448], [4.714, 6.022, 23.863], [7.109, 0.771, 25.873], [4.954, -0.958, 21.793], [6.129, 0.715, 21.923], [3.631, 0.787, 22.269], [10.247, -0.905, 21.742], [8.859, 0.799, 22.156], [2.232, 8.239, 18.332], [9.148, 2.449, 20.202], [0.851, 7.861, 21.874], [0.711, 6.024, 25.444], [8.791, -1.095, 20.352], [2.183, 6.025, 24.052], [4.666, 7.773, 25.819], [8.55, 7.774, 24.339], [10.286, 6.07, 21.662], [6.66, 5.902, 16.816], [7.434, 6.024, 24.052], [1.858, 7.772, 25.869], [2.285, 4.434, 20.231], [9.915, 7.776, 25.814], [4.664, 4.278, 25.824], [2.555, 2.248, 16.345], [7.562, 5.601, 14.104], [8.861, 6.212, 20.151], [6.454, 6.138, 20.324], [8.736, 2.729, 16.653], [6.998, 10.052, 13.202], [9.59, 2.458, 18.216], [8.074, 6.087, 18.069], [1.854, 9.646, 13.366], [6.178, 7.792, 22.022], [7.504, 7.892, 20.648], [3.563, 2.186, 18.139], [3.588, -1.029, 20.384], [7.886, 7.199, 13.386], [10.677, 3.76, 18.413], [9.626, -0.314, 14.041], [3.626, 6.156, 20.185], [4.741, 5.566, 14.74], [4.021, 2.012, 20.062], [3.896, 0.87, 14.436], [6.249, 5.047, 15.221], [2.363, 1.022, 15.104], [1.871, -0.419, 16.186], [1.24, -0.849, 17.912], [1.011, -0.791, 19.994], [1.109, 6.101, 20.082], [2.565, 0.729, 18.495], [7.625, 7.754, 18.702], [10.565, 1.023, 18.009], [6.416, -1.107, 20.229], [9.445, 6.19, 17.142]]}, "run_times": ["melt and quench of 2 cells with the learned potential PET-MAD, 64 runs (174 atoms): 3,781 to 7,024 s each on 4 vCPUs (AMD EPYC, Intel Xeon).", "r²SCAN relaxation, 128 runs (174 atoms): 132 to 1,080 s each on 16 vCPUs (AMD EPYC, Intel Xeon).", "HSE06 single point, 3 runs (174 atoms): 662 to 1,084 s each on 16 vCPUs (AMD EPYC, Intel Xeon)."]}